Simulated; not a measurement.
{"formula": "Ca2Mg6Zn", "space_group": "C2/m", "property": "relaxed structure and formation energy", "method": {"name": "r²SCAN", "program": "dft", "known_error": "On alloys and other crystals with few anions or none in our tests, it missed measured formation enthalpies by 0.05 eV per atom and volumes by 1.5% on average. Its competing phases and elements may have used any of our builds. Put on one zero, their energies agreed within 0.13 meV per atom in nine of ten, but about one magnetic run in fifty ended in another state."}, "notes": ["A learned potential took the relaxation's first steps, and DFT finished it. No distortion of lower symmetry was looked for, except any that an order of spins or orbitals brings, so the crystal may be unstable against one.", "The hull is built from a list of measured and predicted phases of these elements, in the same method. Most of those were relaxed by a learned potential and then loosely by DFT, which in a few left the potential's cell as it was.", "The states at the Fermi level are averaged over about 0.1 eV.", "A label such as Mg1 counts that element's sites, in the structure's order.", "The formation energy is relative to fcc Ca, hcp Mg and hcp Zn.", "Our list of phases has no other structure of this formula, so none was compared."], "structure": {"cell": {"a": 10.39, "b": 6.478, "c": 6.906, "beta": 98.51}, "sites": [["Ca", "4i", 0.3393, 0, 0.1177], ["Mg", "4i", 0.1359, 0, 0.6979], ["Mg", "8j", 0.1124, 0.2624, 0.3441], ["Zn", "2a", 0, 0, 0]], "relaxed_in": "r²SCAN", "before_relaxation": {"source": "a calculated one from the Alexandria database", "space_group": "C2/m", "cell": {"a": 10.597, "b": 6.543, "c": 6.765, "beta": 97.51}, "sites": [["Ca", "4i", 0.3376, 0, 0.1259], ["Mg", "4i", 0.1418, 0, 0.6957], ["Mg", "8j", 0.1073, 0.2635, 0.3387], ["Zn", "2a", 0, 0, 0]]}}, "values": {"formation_energy_eV_per_atom": -0.049, "energy_above_hull_meV_per_atom": 73, "cohesive_energy_eV_per_atom": 1.82, "band_gap_eV": 0.0, "states_at_fermi_level_per_eV_per_atom": 0.48, "unenhanced_sommerfeld_coefficient_mJ_per_K2_per_mol_of_atoms": 1.13, "density_g_per_cm3": 2.1, "volume_Å3_per_atom": 25.54, "magnetic_order": "none", "dimensions_of_bonding": 3, "is_polar": false, "nearest_neighbours_Å": {"Mg–Zn": 2.69, "Mg–Mg": 2.96, "Ca–Mg": 3.32}, "neighbours": {"Ca": "11 Mg at 3.32 to 3.99 Å, 3 Zn (1 at 3.50 and 2 at 3.79 Å) and 3 Ca (1 at 3.93 and 2 at 3.96 Å)", "Mg1": "1 Zn at 2.69 Å, 6 Mg (2 at 2.96, 2 at 3.07 and 2 at 3.08 Å) and 3 Ca (1 at 3.32 and 2 at 3.48 Å)", "Mg2": "7 Mg at 2.96 to 3.40 Å, 1 Zn at 3.01 Å and 4 Ca at 3.40 to 3.99 Å", "Zn": "6 Mg (2 at 2.69 and 4 at 3.01 Å, the nearest two 180° apart) and 6 Ca (2 at 3.50 and 4 at 3.79 Å) [icosahedron]"}, "lowest_mixture_of_other_formulas": [{"formula": "CaMg2Zn", "space_group": "Cmcm", "share_of_atoms": 0.444, "formation_energy_eV_per_atom": -0.175, "structure_is_from": "OQMD"}, {"formula": "CaMg2", "space_group": "P6_3/mmc", "share_of_atoms": 0.333, "formation_energy_eV_per_atom": -0.131, "structure_is_from": "the Materials Project"}, {"formula": "Mg", "share_of_atoms": 0.222}], "energy_above_that_mixture_meV_per_atom": 73}, "notes_on_the_results": {"notes": ["No moments survive from a start with parallel spins."]}, "run_times": {"relaxation_and_ground_state": ["The learned potential PET-MAD, first guess at the structure, which DFT may not use (9 atoms): 12 s on 4 vCPUs (Intel Xeon).", "r²SCAN single point, 2 runs (9 atoms): 11 s (144 k-points, light settings) and 14 s (48 k-points, spin-polarised) on 4 vCPUs (AMD EPYC).", "r²SCAN single point, 2 runs (9 atoms): 9 s (384 k-points) and 9 s (144 k-points, spin-polarised, light settings) on 16 vCPUs (AMD EPYC).", "r²SCAN relaxation, 2 runs (9 atoms): 10 s (180 k-points, 4 steps) and 17 s (384 k-points, 5 steps) on 16 vCPUs (AMD EPYC).", "r²SCAN single point with band energies (9 atoms, 216 k-points, bands at 298 k-points): 13 s on 16 vCPUs (AMD EPYC).", "Together these used 18 vCPU-minutes."]}}